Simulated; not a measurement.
{"step": "NH3* → NH2* + H*", "covered_by": "C2H5*, 4 in the cell, or 3.9 a nm²", "face": "Ru(0001)", "about": "Part of a network of reactions for the thermal atomic layer deposition of Ru on itself. The slab was cut from the crystal at rev-vdW-DF2's lattice (a = 2.711, c = 4.276 Å), and is 6.4 Å thick, with its lowest 50% of atoms held. In rev-vdW-DF2's tests of this slab with Cl, CO and an adatom, a finer k-mesh than the energies' moved an energy of adsorption by up to 0.01 eV (0.5%), a wider cell (where the site was the same) by 0.01 eV (0.6%), and more held layers by 0.07 eV (3.3%), where the percentages are of those energies' mean size.", "method": "Plane-wave PAW DFT in our DFT code. rev-vdW-DF2 made the structures and vibrations, from starts that learned potentials proposed, and r²SCAN+rVV10, optB88-vdW and RPBE are single points on those structures. optB88-vdW is close kin to rev-vdW-DF2, so their agreement shows little. RPBE has no dispersion, so it binds large fragments too weakly, to the slab and to each other. A star marks what is adsorbed. Energies are electronic, with no zero-point energy unless they say so. PET-MAD ran with D3 dispersion. The slab is Ru64, with its lowest 32 atoms held, in a cell of 1.02 nm² by 25 Å, with a dipole correction. Its k-mesh is 2×2 shifted for structures and 3×3 shifted for energies, which are extrapolated from a Gaussian smearing of 0.2 eV. Each energy had a search for lower electronic states. rev-vdW-DF2's also tested for a magnet, and the other methods have spin only where it found one. In a bond or a structure the slab's atoms are marked (s) and the layer's (l), and z is from the slab's highest atom under the layer alone. Atoms count as bonded within 1.22 times the sum of their covalent radii plus 0.1 Å, and hollows of different stacking aren't told apart. Wavenumbers are with the slab held still, so by the reduced mass the stretch of a bond to one of its atoms is too low, by up to about half where that atom is much the lighter. The layer is held still too, so the stretch of a heavy atom's bond to one of its light atoms can be several times too low. The layer's copies are spectators, and whatever the equation names is added to them. Every structure has that same count, which stay whole on the slab but are arranged anew, and its energy is taken against the layer alone, as its own search arranged it, which needn't be the lowest way. What is added can squeeze the spectators into the rest of a small cell, which can cost more than on a wide face at this coverage. Only a metal atom that is added, bare or in a complex, may bond to spectators, and not if one of its ligands is their like. Any other bond to one counts as another species, and so as another step. Whether such a layer would form, or last at a process's temperature, isn't tested here. Each reactant and product is at its lowest found, in a cell of its own with the whole layer.", "the_layer_alone_in_rev-vdW-DF2": {"copies_by_their_bonds": {"C to 3 Ru; H to 1 Ru (×2)": 3, "C to 2 Ru; H to 1 Ru": 1}}, "search": "The learned potential PET-MAD began 18 scans and 40 guesses with the bonds half made, tried tops in 64 further arrangements of the spectators, and refined the lowest. DFT tried 3 of its lowest paths, and a lower one may exist. Moves between sites, of the spectators too, are taken to be faster than the step.", "known_errors": ["Against 15 barriers of small molecules on Ru, Rh, Ir and NiAl, derived from measurements (three are those of functionals that match molecular beams, one of them RPBE), the mean absolute error was 0.41 eV (46% of the mean size) in rev-vdW-DF2, 0.50 (55%) in r²SCAN+rVV10, 0.35 (39%) in optB88-vdW and 0.16 (18%) in RPBE. On average rev-vdW-DF2 put the 7 from the gas 0.56 eV (77%) too low, the 5 splittings on the surface 0.29 eV (31%) too low and the 3 recombinations 0.28 eV (22%) too high. In rev-vdW-DF2, 29 differences between them of over 0.2 eV (0.87 on average) were 58% off, and 86% had the right sign. So rev-vdW-DF2 missed our pass mark (0.2 eV and 25%, with differences under 50% off and 85% right in sign). RPBE met it. Trends between faces are barely tested. No measured case had a halogen, a precursor or a large ligand, or was on Mo or a silicide.", "That check is of clean faces. Among spectators only two values were checked, water's binding among O on Ru and CO's barrier to burning among O on Rh (with 0.44 of a layer, against the measured 0.5), and the mean absolute error was 0.18 eV (20% of the mean size) in rev-vdW-DF2, 0.33 (37%) in r²SCAN+rVV10, 0.18 (21%) in optB88-vdW and 0.27 (30%) in RPBE. These are too few for a pass.", "A lower arrangement may exist. A fragment that is no step's reactant has seldom had such a start.", "Of 161 random states and tops on covered faces, a search twice as long from another seed found one lower by over 0.1 eV for 29 (18%), by 1.12 eV at most, and only a higher one for 25. It found one for 1 of the 2 that had none.", "In 14 random cases with no spin in the narrower cells, VASP's r²SCAN+rVV10 gave the saddles' heights over their two ends within 0.008 eV of this program's on average (1.0% of their mean size), and 0.04 eV at worst."], "outcome": "The top is a saddle that was converged on DFT's forces, with a negative curvature along its mode. DFT relaxations from its two sides gave the structures before and after it. Those could stop at 0.05 eV/Å, so either may be a shelf and no true minimum.", "top_above_the_reactants_eV": {"covered": {"rev-vdW-DF2": 1.29, "r²SCAN+rVV10": 1.37, "optB88-vdW": 1.22, "RPBE": 1.25, "range": "0.15 eV, 12% of their mean size (0.15 eV without RPBE)"}, "clean": {"rev-vdW-DF2": 1.21, "r²SCAN+rVV10": 1.24, "optB88-vdW": 1.27, "RPBE": 1.36}}, "top_above_the_free_molecule_eV": {"covered": {"rev-vdW-DF2": 0.57, "r²SCAN+rVV10": 0.55, "optB88-vdW": 0.45, "RPBE": 1.2, "range": "0.75 eV, 108% of their mean size (0.12 eV without RPBE)", "signs": "agree"}, "clean": {"rev-vdW-DF2": 0.03, "r²SCAN+rVV10": -0.06, "optB88-vdW": 0.1, "RPBE": 0.72}}, "top_above_the_products_eV": {"covered": {"rev-vdW-DF2": 1.56, "r²SCAN+rVV10": 1.69, "optB88-vdW": 1.43, "RPBE": 1.56, "range": "0.26 eV, 17% of their mean size (0.26 eV without RPBE)"}, "clean": {"rev-vdW-DF2": 1.39, "r²SCAN+rVV10": 1.48, "optB88-vdW": 1.39, "RPBE": 1.38}}, "reaction_energy_eV": {"covered": {"rev-vdW-DF2": -0.27, "r²SCAN+rVV10": -0.32, "optB88-vdW": -0.21, "RPBE": -0.32, "range": "0.11 eV, 39% of their mean size (0.11 eV without RPBE)", "signs": "agree"}, "clean": {"rev-vdW-DF2": -0.18, "r²SCAN+rVV10": -0.24, "optB88-vdW": -0.12, "RPBE": -0.01}}, "rise_of_the_top_from_the_clean_face_eV": {"rev-vdW-DF2": 0.54, "r²SCAN+rVV10": 0.61, "optB88-vdW": 0.35, "RPBE": 0.47, "range": "0.26 eV, 53% of their mean size (0.26 eV without RPBE)", "signs": "agree"}, "rates": {"about": "By transition-state theory, at kT/h over the highest in free energy of the top and the two sides, with no tunnelling, diffusion or count of equivalent paths. Where two fragments meet, a constant is per site, and is to be multiplied by both coverages. The adsorbate's atoms vibrate harmonically on a rigid slab, with imaginary modes and those under 50 cm⁻¹ raised to that, which understates the entropy of what is loosely bound. They leave out the layer's own vibrations and the entropy of its arrangements.", "°C": [200, 300, 400], "forward": {"rev-vdW-DF2_zero_point_change_to_the_top_eV": -0.26, "rev-vdW-DF2_prefactor_over_the_top_at_300_°C_per_s": "4.5e+12", "log10_rate_constant_per_s": {"rev-vdW-DF2": [1.6, 3.6, 5.0], "r²SCAN+rVV10": [0.7, 2.8, 4.4], "optB88-vdW": [2.3, 4.2, 5.5], "RPBE": [2.0, 4.0, 5.3], "range": [1.6, 1.4, 1.1], "range_without_RPBE": [1.6, 1.4, 1.1]}}, "backward": {"rev-vdW-DF2_zero_point_change_to_the_top_eV": -0.11, "rev-vdW-DF2_prefactor_over_the_top_at_300_°C_per_s": "4.2e+13", "log10_rate_constant_per_s": {"rev-vdW-DF2": [-2.0, 0.8, 2.8], "r²SCAN+rVV10": [-3.4, -0.4, 1.8], "optB88-vdW": [-0.6, 2.0, 3.8], "RPBE": [-2.0, 0.8, 2.8], "range": [2.8, 2.4, 2.0], "range_without_RPBE": [2.8, 2.4, 2.0]}}, "from_the_gas": {"about": "Of an ideal gas that is trapped at every collision, and then either leaves or takes this step, on 15 sites a nm². It assumes a free way to where the path begins, which may be a ready hole in the layer, so the real chance may be orders of magnitude lower.", "collisions_per_site_and_s_at_10_Pa": [20000.0, 18000.0, 16000.0], "log10_chance_per_collision_if_the_way_in_is_free": {"rev-vdW-DF2": [-7.2, -6.3, -5.7], "r²SCAN+rVV10": [-7.0, -6.2, -5.5], "optB88-vdW": [-6.0, -5.3, -4.8], "RPBE": [-13.9, -11.9, -10.4], "range": [7.9, 6.6, 5.6], "range_without_RPBE": [1.2, 1.0, 0.9]}}}, "in_rev-vdW-DF2": {"apart": {"NH3*": "N to 1 Ru", "H*": "H to 3 Ru", "NH2*": "N to 2 Ru"}, "along_the_path": {"before": {"eV_against_the_top_on_the_structures_mesh": -1.13, "parting_N1–H4_Å": 1.02, "bonded": "N to 1 Ru"}, "top": {"eV_against_the_top_on_the_structures_mesh": 0.0, "parting_N1–H4_Å": 1.55, "bonded": "N to 1 Ru; H to 1 Ru"}, "after": {"eV_against_the_top_on_the_structures_mesh": -1.24, "parting_N1–H4_Å": 2.76, "bonded": "N to 2 Ru; H to 3 Ru"}}, "at_the_top": {"bonds_to_the_slab_Å": {"N1–Ru(s)": [2.07], "H4–Ru(s)": [1.89]}, "own_bonds_Å": {"N1–H2": 1.02, "N1–H3": 1.02}, "bader_charge_e": -0.28, "bader_charges_e": {"N1": -1.02, "H2": 0.35, "H3": 0.35, "H4": 0.04}, "work_function_eV": {"the_layer_alone": 3.75, "with_it": 3.77}, "wavenumbers_cm-1": "1089i 126 180 328 368 453 625 693 910 1454 3367 3485", "to_the_nearest_spectators_Å": ["H2–H(l) 2.12", "H4–C(l) 2.60", "H3–H(l) 2.65"], "structure_Å": "N1 0.00 0.00 2.01; H2 0.46 0.71 2.59; H3 -0.43 -0.72 2.58; H4 -1.20 0.57 1.21; Ru(s) 0.31 -0.23 -0.03; Ru(s) -2.47 -0.18 0.03; H(l) 2.03 1.88 1.77; C(l) -3.62 -0.08 1.90; H(l) 0.32 -3.24 2.94"}}, "run_times": ["a search for a fragment's layers with the learned potential PET-MAD (141 atoms): 2,943 s on 16 vCPUs (AMD EPYC).", "anneals by molecular dynamics, and relaxations with a learned potential, and not DFT (92 atoms): 101 s on one shared H100.", "relaxations with a learned potential, and not DFT (92 atoms): 2 s on one shared H100.", "rev-vdW-DF2 relaxation of a slab in our DFT code, 4 runs (92 atoms): 70 to 221 s each on 16 vCPUs (AMD EPYC).", "rev-vdW-DF2 single point on a slab in our DFT code, with a search for lower electronic states, 3 runs (92 to 96 atoms): 32 to 646 s each on 16 vCPUs (AMD EPYC, Intel Xeon).", "a search for a fragment's poses with the learned potential PET-MAD (68 atoms): 71 s on 16 vCPUs (AMD EPYC).", "a search for a step's saddles with the learned potential PET-MAD, 2 runs (68 to 96 atoms): 505 to 1,037 s each on 16 vCPUs (AMD EPYC, Intel Xeon).", "a search for a fragment's poses among spectators with the learned potential PET-MAD (96 atoms): 423 s on 16 vCPUs (AMD EPYC).", "rev-vdW-DF2 search for a saddle and its ends in our DFT code, with the learned potential PET-MAD choosing the steps (96 atoms): 943 s on 16 vCPUs (AMD EPYC).", "r²SCAN+rVV10 single point on a slab in our DFT code, with a search for lower electronic states, 2 runs (92 to 96 atoms): 108 to 607 s each on 16 vCPUs (AMD EPYC, Intel Xeon).", "optB88-vdW single point on a slab in our DFT code, with a search for lower electronic states, 2 runs (92 to 96 atoms): 50 to 77 s each on 16 vCPUs (AMD EPYC).", "RPBE single point on a slab in our DFT code, with a search for lower electronic states, 2 runs (92 to 96 atoms): 58 to 82 s each on 16 vCPUs (AMD EPYC, Intel Xeon).", "rev-vdW-DF2 force constants of an adsorbate by finite differences in our DFT code (96 atoms): 850 s on 16 vCPUs (Intel Xeon)."]}